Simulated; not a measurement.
{"formula": "CrNbO4", "space_group": "C2/m", "property": "electric field gradients and quadrupole couplings", "method": {"name": "r²SCAN+U (U = 1 eV on Cr)", "program": "dft", "known_error": "In our tests on 74 crystals, none a known magnet or with a U, 83 quadrupole couplings lay typically 10% from the measured ones, but small ones can be far off, and in four salts with nearly degenerate d orbitals Fe's Mössbauer splittings were mostly 1.6 to 3 times too large."}, "notes": ["The gradients are for atoms at rest. Vzz is the tensor's principal value of largest size. A coupling is the size of eQVzz/h, for the isotope's tabulated quadrupole moment Q (Stone, IAEA, INDC(NDS)-0833, 2021). A site's number counts its element's sites in the structure's order.", "The gradients are those of the magnetic state, whose order, uneven filling of the orbitals or slight distortion can give a site a gradient or an asymmetry that the structure's symmetry forbids. Where it makes a site's atoms differ, the largest is given. An NQR line leaves out the hyperfine field of that order, which would split it.", "The remaining notes are on the crystal's structure and ground state.", "In our tests on oxides, the gap in r²SCAN with a U missed measured ones by 0.5 eV on average, and was about as often too wide as too narrow.", "r²SCAN+U can choose the wrong magnetic order, or give one to a crystal that really has none."], "caution": "Some of these results are doubtful; see the notes after them.", "values": {"sites": {"Cr1": {"Vzz_1e21_V_per_m2": -1.41, "asymmetry": 0.35, "isotope": "53Cr", "quadrupole_coupling_size_MHz": 5.11, "highest_NQR_line_MHz": 2.61}, "Cr2": {"Vzz_1e21_V_per_m2": -1.53, "asymmetry": 0.8, "isotope": "53Cr", "quadrupole_coupling_size_MHz": 5.56, "highest_NQR_line_MHz": 3.06}, "Nb1": {"Vzz_1e21_V_per_m2": 4.2, "asymmetry": 0.45, "Vzz_axis": "along b", "isotope": "93Nb", "quadrupole_coupling_size_MHz": 32.5, "highest_NQR_line_MHz": 5.32}, "Nb2": {"Vzz_1e21_V_per_m2": 4.52, "asymmetry": 0.18, "Vzz_axis": "at 54° to its shortest bond (to O)", "isotope": "93Nb", "quadrupole_coupling_size_MHz": 35.0, "highest_NQR_line_MHz": 5.81}, "O1": {"Vzz_1e21_V_per_m2": -3.3, "asymmetry": 0.49, "isotope": "17O", "quadrupole_coupling_size_MHz": 2.04, "highest_NQR_line_MHz": 0.587}, "O2": {"Vzz_1e21_V_per_m2": 3.93, "asymmetry": 0.95, "isotope": "17O", "quadrupole_coupling_size_MHz": 2.43, "highest_NQR_line_MHz": 0.648}, "O3": {"Vzz_1e21_V_per_m2": -4.08, "asymmetry": 0.59, "isotope": "17O", "quadrupole_coupling_size_MHz": 2.52, "highest_NQR_line_MHz": 0.715}, "O4": {"Vzz_1e21_V_per_m2": -2.93, "asymmetry": 0.78, "isotope": "17O", "quadrupole_coupling_size_MHz": 1.81, "highest_NQR_line_MHz": 0.497}, "O5": {"Vzz_1e21_V_per_m2": -3.01, "asymmetry": 0.7, "isotope": "17O", "quadrupole_coupling_size_MHz": 1.86, "highest_NQR_line_MHz": 0.519}}}, "structure": {"cell": {"a": 9.571, "b": 8.759, "c": 7.747, "beta": 113.84}, "sites": [["Cr", "4g", 0, 0.1824, 0], ["Cr", "4i", 0.1821, 0, 0.3417], ["Nb", "4h", 0, 0.2226, 0.5], ["Nb", "4i", 0.2233, 0, 0.8585], ["O", "4i", 0.1473, 0, 0.0693], ["O", "4i", 0.1536, 0, 0.58], ["O", "8j", 0.0025, 0.15, 0.2547], ["O", "8j", 0.1536, 0.3371, 0.0747], ["O", "8j", 0.1627, 0.3462, 0.5843]], "relaxed_in": "r²SCAN+U (U = 1 eV on Cr)", "starting_structure": "a calculated one from the Alexandria database"}, "ground_state": {"method": "r²SCAN+U", "program": "dft", "energy_above_hull_meV_per_atom": 39, "magnetic_order": "antiferromagnetic"}, "notes_on_the_results": {"notes": ["By Löwdin's projections, Nb1's d orbitals hold 3.11 electrons, and dxy + dx²−y² − (dxz + dyz)/2 − dz² is +0.01, with z along the axis of Vzz; Nb2's d orbitals hold 3.11 electrons, and dxy + dx²−y² − (dxz + dyz)/2 − dz² is +0.02, with z along the axis of Vzz. These counts move charge from anions to cations, so they compare only between sites with like neighbours, and to about 0.03 electron. A positive imbalance makes Vzz more positive, but uneven p orbitals, which aren't counted, often outweigh it.", "Where the asymmetry is near 1, Vzz's sign and axis say little.", "The remaining notes are on the crystal's structure and ground state.", "The crystal lies 39 meV per atom above another structure of this formula, one from Alexandria in space group C2/m too but with its atoms arranged differently."]}, "run_times": {"this_property": ["r²SCAN+U single point with electric field gradients (48 atoms, 72 k-points, spin-polarised): 2.4 min on 16 vCPUs (Intel Xeon).", "r²SCAN+U single point (48 atoms, 72 k-points, spin-polarised): 4.2 min on 16 vCPUs (Intel Xeon).", "Together these used 1.7 vCPU-hours."]}}